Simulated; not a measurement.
{"formula": "Cu3(PO4)2", "space_group": "P-1", "property": "magnetic ground state among collinear orders", "method": {"name": "r²SCAN", "program": "dft", "known_error": "On insulators without a U in our tests, it told rightly whether a magnet has a net moment or is an antiferromagnet in 124 of 135, missed measured ordered moments by 0.4 μB on average, and gave an order to 9 of 22 that really have none."}, "notes": ["The moments are spins alone, and a site's is that within a sphere whose radius is about 0.4 of its atom's shortest bond.", "A label such as Cu1 counts that element's sites, in the structure's order."], "caution": "Some of these results are doubtful; see the notes after them.", "structure": {"cell": {"a": 4.843, "b": 5.362, "c": 6.175, "alpha": 72.96, "beta": 87.22, "gamma": 68.59}, "sites": [["Cu", "1a", 0, 0, 0], ["Cu", "2i", 0.2727, 0.2189, 0.3183], ["P", "2i", 0.359, 0.3443, 0.7802], ["O", "2i", 0.1542, 0.6393, 0.6572], ["O", "2i", 0.2275, 0.2242, 0.0064], ["O", "2i", 0.3318, 0.661, 0.1682], ["O", "2i", 0.3759, 0.1411, 0.6377]], "relaxed_in": "r²SCAN", "starting_structure": "a calculated one from the Materials Project"}, "values": {"magnetic_order": "antiferromagnetic", "kind_of_order_is_decided_in_this_method": true, "net_moment_μB_per_formula_unit": 0.0, "site_moments_μB": {"Cu1": [0.68, -0.68], "Cu2": [0.7, -0.7], "O1": [0.05, -0.05], "O3": [0.06, -0.06]}, "list_of_orders": [{"order": "the ground state's order (spins opposed in all of the Cu2–Cu2 pairs at 2.98 Å, all of the Cu1–Cu2 pairs at 3.11 Å and all at 3.81 Å)", "energy_meV_per_magnetic_atom": -14.8}, {"order": "spins opposed in all of the Cu2–Cu2 pairs at 2.98 Å, all of the Cu1–Cu2 pairs at 3.11 Å and none at 3.81 Å", "energy_meV_per_magnetic_atom": -13.6}, {"order": "spins opposed in all of the Cu2–Cu2 pairs at 2.98 Å, none of the Cu1–Cu2 pairs at 3.11 Å and all at 3.81 Å", "energy_meV_per_magnetic_atom": -12.5}, {"order": "parallel spins", "energy_meV_per_magnetic_atom": 0}]}, "ground_state": {"method": "r²SCAN", "program": "dft", "energy_above_hull_meV_per_atom": 0}, "notes_on_the_results": {"notes": ["By their coarse meshes of k-points, the list's energies can be several meV off.", "Spins are opposed in all of the Cu2–Cu2 pairs at 3.00 Å and in all of the Cu1–Cu2 pairs at 3.12 Å. The spins form alternating (001) layers, 1.9 to 2.1 Å apart.", "This is the lowest state found from 18 collinear starts. The list's distances and energies, per Cu, are from rougher runs with fewer k-points, on the structure relaxed from parallel spins. With the two compared states relaxed and with the full k-points, this state lies 15.6 meV per Cu below parallel spins. The list leaves out further states, from −11.4 up.", "Without a U, the gap in r²SCAN of a compound with moments on an open d shell can be several times too narrow."]}}